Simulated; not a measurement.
{"formula": "SrFe12O19", "space_group": "P6_3/mmc", "property": "the optical frequencies, with the atoms that move in each", "method": {"name": "lattice dynamics at Γ, starting from the crystal as relaxed in PBE+U (U = 3.5 eV on Fe)", "program": "our DFT code", "run_in": "PBE+U", "as_run": ["Our DFT code calculated the vibrations at Γ by perturbation theory in PBE+U, for the relaxed crystal, in its magnetic order."], "in_general": "The harmonic frequencies at the zone centre of the primitive cell are calculated in the ground state's own method and magnetic order, for a metal or an insulator. They leave out the longitudinal shift, anharmonicity and the rest of the zone, so they can't show that a crystal is stable. Against 15 or more crystals' measurements, r²SCAN's and HSE06's highest frequency was typically 2 or 3% off, more if soft. Our DFT code gives the force constants, or VASP the forces on displaced atoms, from which our own scripts take them. The scripts impose the crystal's symmetry and the acoustic sum rule, and find the modes."}, "notes": ["Our DFT code calculated the vibrations at Γ by perturbation theory in PBE+U, for the relaxed crystal, in its magnetic order."], "caution": "Some of these results are doubtful; see the notes after them.", "structure": {"cell": {"a": 5.957, "c": 23.311}, "sites": [["Sr", "2c", "1/3", "2/3", 0.25], ["Fe", "2a", 0, 0, 0], ["Fe", "2b", 0, 0, 0.25], ["Fe", "4f", "1/3", "2/3", 0.5267], ["Fe", "4f", "1/3", "2/3", 0.6907], ["Fe", "12k", 0.1689, 0.3378, 0.1092], ["O", "4e", 0, 0, 0.1517], ["O", "4f", "1/3", "2/3", 0.0555], ["O", "6h", 0.8184, 0.6368, 0.25], ["O", "12k", 0.1575, 0.315, 0.5524], ["O", "12k", 0.4955, 0.991, 0.1516]], "relaxed_in": "PBE+U (U = 3.5 eV on Fe)", "starting_structure": "a measured one from the Crystallography Open Database"}, "values": {"lowest_optical_vibration_at_Γ_in_cm⁻¹": 16, "highest_vibration_at_Γ_without_the_longitudinal_shift_in_cm⁻¹": 676}, "notes_on_the_results": {"notes": ["Optical vibrations at Γ in cm⁻¹, each with the element that has the largest share of its kinetic energy: 16 (82% Fe), 36 (71% Fe), 42 (×2, 79% Sr), 44 (×2, 70% Fe), 48 (×2, 86% Sr), 61 (×2, 55% Fe), 70 (77% O), 70 (77% O), 79 (×2, 73% Fe), 89 (70% Fe), 93 (74% Sr), 93 (60% Sr), 109 (×2, 74% Fe), 114 (91% Fe), 114 (91% Fe), 123 (×2, 86% Fe), 126 (74% Fe), 127 (69% Fe), 127 (69% Fe), 138 (×2, 55% Fe), 149 (×2, 77% Fe), 149 (×2, 62% Fe), 154 (×2, 83% Fe), 156 (×2, 83% Fe), 160 (×2, 86% Fe), 170 (×2, 93% Fe), 171 (×2, 92% Fe), 176 (75% Fe), 183 (84% Fe), 191 (×2, 54% O), 194 (×2, 56% O), 196 (85% Fe), 197 (×2, 71% Fe), 198 (×2, 75% Fe), 200 (88% Fe), 202 (85% Fe), 206 (79% Fe), 214 (×2, 72% O), 215 (×2, 59% O), 218 (×2, 80% Fe), 242 (76% Fe), 242 (×2, 71% Fe), 249 (×2, 72% Fe), 252 (100% O), 252 (100% O), 261 (×2, 84% O), 262 (×2, 91% O), 262 (×2, 90% O), 263 (×2, 79% O), 273 (51% O), 276 (×2, 79% Fe), 281 (79% Fe), 290 (100% O), 290 (100% O), 292 (×2, 64% O), 295 (×2, 69% O), 296 (68% Fe), 300 (×2, 73% Fe), 301 (64% O), 311 (86% Fe), 312 (60% Fe), 318 (×2, 74% Fe), 319 (70% Fe), 329 (56% O), 329 (×2, 74% Fe), 331 (59% O), 332 (×2, 87% O), 333 (×2, 95% O), 336 (×2, 87% Fe), 351 (×2, 89% O), 356 (×2, 91% O), 361 (×2, 90% O), 368 (×2, 92% O), 376 (52% O), 382 (55% O), 382 (60% O), 396 (×2, 88% O), 396 (×2, 87% O), 397 (×2, 87% O), 397 (×2, 87% O), 398 (51% Fe), 410 (91% O), 410 (91% O), 411 (92% O), 411 (92% O), 419 (×2, 85% O), 420 (×2, 92% O), 420 (×2, 87% O), 420 (×2, 92% O), 422 (60% O), 429 (76% O), 436 (62% O), 443 (65% O), 454 (82% O), 462 (80% O), 468 (84% O), 470 (93% O), 475 (89% O), 494 (×2, 90% O), 494 (×2, 90% O), 494 (×2, 89% O), 495 (×2, 89% O), 507 (×2, 86% O), 508 (×2, 86% O), 508 (×2, 88% O), 510 (×2, 88% O), 543 (×2, 82% O), 543 (×2, 81% O), 555 (86% O), 566 (×2, 94% O), 567 (×2, 95% O), 567 (88% O), 567 (88% O), 568 (×2, 96% O), 570 (×2, 96% O), 608 (81% O), 623 (98% O), 623 (97% O), 635 (93% O), 636 (95% O), 643 (93% O), 643 (94% O), 644 (97% O), 645 (97% O), 675 (99% O), 676 (99% O). In a polar crystal these are the transverse frequencies.", "The lowest frequency is too near zero to tell whether the crystal would distort, since for such a vibration a real one under 20 cm⁻¹ can't be told from an imaginary one.", "Each element's frequency in cm⁻¹, if one of its atoms moved in every primitive cell, all in step, with the other atoms held, as a root mean square over sites and directions: Sr 87, Fe 262 and O 421. The root mean square of all the frequencies at Γ, with the three acoustic ones as zero, is 362 cm⁻¹."], "on_the_method": {"caveats": ["The lowest frequency is too near zero to tell whether the crystal would distort, since for such a vibration a real one under 20 cm⁻¹ can't be told from an imaginary one."]}}, "run_times": {"this_calculation": ["Our DFT code, PBE+U DFPT Γ-point phonons with their ground state (64 atoms, 50 k-points, spin-polarised): 2.8 h on 32 vCPUs (AMD EPYC)."]}}